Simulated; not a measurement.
{"formula": "Co2Al2Si", "space_group": "P-3m1", "property": "surface energy and work function", "of": {"face": "(1 0 -1 0)", "termination": "half a plane of Si, with CoAl at 1.11 Å beneath it as cut"}, "method": {"name": "r²SCAN on a slab", "program": "dft", "known_error": "In our r²SCAN tests, work functions were 0.2 eV too low on average and up to 0.7 (37 faces of 16 crystals), and five elements' mean surface energies within 21% of measurement; compounds' are untested."}, "notes": ["The slab has no spin, so any moment that Co would take up at the face is left out.", "The surface stress is rough: in our test on one face of a metal, it went from 0.8 to 1.9 N/m with the mesh and the thickness.", "The cut leaves half of one plane on each side, and a face that ends in a whole plane can have very different values.", "The slab is bare and stoichiometric. A learned potential (PET-OMat) chose its cut and starting positions, from which r²SCAN relaxed it. A reconstruction may have been missed, and no other thickness was tried.", "The remaining notes are on the crystal's structure and ground state.", "r²SCAN puts the magnetic metals Cr, Fe and Co too low in energy beside many of their compounds, so one that has been made can seem unstable, most of all where that element is among its competing phases."], "values": {"surface_energy_J_per_m2": 2.17, "work_function_eV": 4.69, "tensile_surface_stress_averaged_over_directions_N_per_m": 1.3, "outer_atoms_move_out_from_slab_middle_A": {"Si": -0.2}}, "structure": {"cell": {"a": 3.86, "c": 4.907}, "sites": [["Co", "2d", "1/3", "2/3", 0.1381], ["Al", "2d", "1/3", "2/3", 0.6444], ["Si", "1a", 0, 0, 0]], "relaxed_in": "r²SCAN", "starting_structure": "a calculated one from the Alexandria database", "slab": {"atoms": 50, "thickness_A": 16.7, "surface_cell": {"a": 4.91, "b": 7.72, "gamma": 90.0}}}, "ground_state": {"method": "r²SCAN", "program": "dft", "energy_above_hull_meV_per_atom": 31, "magnetic_order": "none"}, "notes_on_the_results": {"notes": ["The cut breaks 15.8 Al–Si (2.83 Å), 15.8 Co–Si (2.33 Å), 10.6 Co–Al (2.47 Å), 5.3 Al–Al (2.64 Å) and 5.3 Co–Co (2.61 Å) bonds per nm², for the two new faces together.", "Another cut of this face gives 2.16 J/m², as the mean of its two sides."]}, "run_times": {"this_property": ["The learned potential PET-OMat, first guess at the structure, which DFT may not use (5 atoms): 12 s on 4 vCPUs (Intel Xeon).", "The learned potential PET-OMat, screening and relaxations of candidate slabs, 3 runs (at most 112 atoms): from 33 s (1 face) to 2.5 min (12 faces) on 16 vCPUs (AMD EPYC), summing to 3.8 min.", "r²SCAN relaxation in a fixed cell (15 atoms, 100 k-points, cell with vacuum, 5 steps): 23 s on 4 vCPUs (Intel Xeon 6975P-C).", "r²SCAN relaxation in a fixed cell, 3 runs (cell with vacuum): from 35 s (30 atoms, 60 k-points, 4 steps) to 87 s (50 atoms, 40 k-points, 5 steps) on 16 vCPUs (AMD EPYC), summing to 2.7 min.", "r²SCAN single point, 4 runs: from 10 s (5 atoms, 14×14×14 k-mesh) to 2.2 min (5 atoms, 4,704 k-points) on 4 vCPUs (Intel Xeon), summing to 3.9 min.", "r²SCAN single point, 4 runs: from 26 s (10 atoms, 1,680 k-points) to 80 s (50 atoms, 84 k-points, cell with vacuum) on 16 vCPUs (AMD EPYC), summing to 3.2 min.", "Together these used 2.9 vCPU-hours.", "These runs were for 4 cuts of its faces together."]}}